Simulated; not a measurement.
{"formula": "FeC6N6H4", "space_group": "P2_1/c", "property": "electronic permittivity and Born charges", "method": {"name": "HSE06 perturbation theory, with the ions held, on the structure from r²SCAN+rVV10", "program": "dft", "known_error": "In our tests of HSE06 on 19 crystals without moments, the electronic permittivity was typically 2% from the measured one, and at worst 35% too low, but no tested crystal was molecular or hydrogen-bonded."}, "notes": ["The indices and the reflectance, at normal incidence, hold well below the gap and above the vibrations, and the polarisability is by Clausius and Mossotti's relation. A single permittivity is a mean over directions, and the single index and the reflectance follow from the mean electronic permittivity. The principal indices are listed lowest first, and the birefringence is their spread.", "Tensors have x along a and y in the plane of a and b, and a Born tensor is that of the atom at its site's listed position, with a row for each direction of the field. An element's sites are numbered in the structure's order.", "The structure's stability wasn't tested in HSE06.", "The remaining notes are on the crystal's structure and ground state.", "In a crystal of molecules, the gap in r²SCAN+rVV10 was typically 35 to 45% narrower than by G₀W₀ in our tests."], "values": {"electronic_permittivity": 2.65, "refractive_index": 1.63, "principal_refractive_indices": [1.602, 1.623, 1.657], "birefringence": 0.055, "reflectance_below_the_gap": 0.057, "electronic_polarisability_Å3_per_formula_unit": 18.7, "electronic_permittivity_tensor": [[2.63, 0, 0.01], [0, 2.57, 0], [0.01, 0, 2.75]], "born_charges_e": [{"site": "Fe", "mean": -2.38, "tensor": [[-2.3, 0.22, 0.07], [0.05, -2.38, -0.06], [0.01, 0.11, -2.47]]}, {"site": "C1", "mean": 1.18, "tensor": [[1.36, 0.4, -0.97], [0.4, 0.63, -0.41], [-1.01, -0.46, 1.55]]}, {"site": "C2", "mean": 1.15, "tensor": [[1.03, 1.02, 0.13], [0.91, 1.95, 0.17], [0.16, 0.23, 0.47]]}, {"site": "C3", "mean": 0.84, "tensor": [[0.67, 0.25, 0.54], [0.32, 0.56, 0.48], [0.7, 0.52, 1.28]]}, {"site": "N1", "mean": -1.26, "tensor": [[-1.31, -0.42, 1.12], [-0.38, -0.49, 0.42], [1.38, 0.57, -1.99]]}, {"site": "N2", "mean": -1.4, "tensor": [[-1.5, -1.47, -0.34], [-1.37, -2.22, -0.36], [-0.43, -0.49, -0.48]]}, {"site": "N3", "mean": -1.49, "tensor": [[-1.45, -0.6, -0.46], [-0.79, -1.08, -0.53], [-0.54, -0.56, -1.93]]}, {"site": "H1", "mean": 0.96, "tensor": [[0.75, 0.1, -0.5], [0.09, 0.42, -0.11], [-0.82, -0.26, 1.71]]}, {"site": "H2", "mean": 1.2, "tensor": [[1.59, -1.05, 0.45], [-1.1, 1.41, -0.4], [0.56, -0.51, 0.61]]}]}, "structure": {"cell": {"a": 6.114, "b": 10.764, "c": 6.944, "beta": 104.78}, "sites": [["Fe", "2a", 0, 0, 0], ["C", "4e", 0.1419, 0.051, 0.8071], ["C", "4e", 0.1708, 0.645, 0.5338], ["C", "4e", 0.2266, 0.0741, 0.2026], ["N", "4e", 0.2291, 0.0809, 0.6848], ["N", "4e", 0.2811, 0.7339, 0.5558], ["N", "4e", 0.3642, 0.1165, 0.3345], ["H", "4e", 0.2908, 0.098, 0.5621], ["H", "4e", 0.4157, 0.7009, 0.094]], "relaxed_in": "r²SCAN+rVV10", "starting_structure": "a measured one from the Crystallography Open Database"}, "ground_state": {"method": "r²SCAN+rVV10", "program": "dft", "energy_above_hull_meV_per_atom": 376, "magnetic_order": "none"}, "notes_on_the_results": {"notes": ["The remaining notes are on the crystal's structure and ground state.", "Its volume ends 5% smaller than in the measured structure from which it began. The calculation leaves out thermal and zero-point expansion."]}, "run_times": {"this_property": ["HSE06 single point (34 atoms, 8 k-points): 15 s on 16 vCPUs (Intel Xeon).", "HSE06 DFPT permittivity and Born charges with their ground state (34 atoms, 8 k-points, further k-points of its own for the field's response): 59 s on 16 vCPUs (AMD EPYC).", "Together these used 20 vCPU-minutes."]}}